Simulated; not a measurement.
{"formula": "NdCuOTe", "space_group": "P4/nmm", "property": "infrared spectrum", "method": {"name": "r²SCAN, from the harmonic vibrations at Γ and the Born charges", "program": "our DFT code", "known_error": "In our tests of r²SCAN on 200 measured infrared and Raman lines of 41 crystals, half of the frequencies were within 1.6% and nine in ten within 7%, soft ones worst, but no intensity was compared with a measurement; none of those tests used our PAW files with 4f in the core."}, "notes": ["By symmetry, the optical modes are 2A1g + 2B1g + 4Eg, seen in Raman spectra alone; and 3A2u + 3Eu, seen in infrared spectra alone.", "Only a few kinds of bond are examined in naming a mode's motion, so it may also stretch others.", "The lines are at their harmonic, transverse frequencies. Stability away from Γ wasn't calculated. Intensities are areas, averaged over directions and for a mole of the formula as it's written. A relative one has the largest as 100, and is null where symmetry forbids the line. Brackets give the direction of the field that is absorbed. Only the main shares of the kinetic energy are given.", "The values leave out spin–orbit coupling.", "The remaining notes are on the crystal's structure and ground state.", "Nd is calculated as trivalent, with its 4f electrons held in the core, so their moment and levels are left out. Its PAW file is pslibrary's, regenerated with an added f projector that was set by agreement with VASP.", "r²SCAN puts Cu's and Ag's filled d levels too high, so such a compound's gap is typically 0.6 to 1.1 eV too narrow, and can close.", "With spin–orbit coupling a gap in r²SCAN is usually too narrow, so it needn't be nearer the real one than the gap without.", "The ground state's values with spin–orbit coupling are our DFT code's without it, plus the changes that VASP finds in r²SCAN, since our DFT code can't add it with our PAW files that hold 4f electrons in the core."], "caution": "The crystal's structure or ground state is in some doubt; see the notes after the results.", "structure": {"origin_choice": 2, "cell": {"a": 4.111, "c": 9.396}, "sites": [["Nd", "2c", 0.25, 0.25, 0.3771], ["Cu", "2a", 0.75, 0.25, 0], ["O", "2b", 0.75, 0.25, 0.5], ["Te", "2c", 0.25, 0.25, 0.8223]], "relaxed_in": "r²SCAN", "starting_structure": "a calculated one from the Materials Project"}, "values": {"infrared_active_lines": 6, "strongest_line_cm-1": 333, "its_intensity_km_per_mol": 1454, "total_intensity_km_per_mol": 2684, "highest_polar_longitudinal_frequency_cm-1": 523, "lines": [{"frequency_cm-1": 30, "symmetry": "Eg", "relative_intensity": null, "raman_active": true, "kinetic_energy": "Cu 58%, Te 40%"}, {"frequency_cm-1": 60, "symmetry": "Eu (⊥ c)", "relative_intensity": 2, "raman_active": false, "kinetic_energy": "Nd 47%, Cu 35%"}, {"frequency_cm-1": 80, "symmetry": "A2u (∥ c)", "relative_intensity": 2, "raman_active": false, "kinetic_energy": "Nd 51%, Cu 23%, Te 23%"}, {"frequency_cm-1": 105, "symmetry": "B1g", "relative_intensity": null, "raman_active": true, "kinetic_energy": "Cu 100%"}, {"frequency_cm-1": 115, "symmetry": "Eu (⊥ c)", "relative_intensity": 10, "raman_active": false, "kinetic_energy": "Te 49%, Cu 47%"}, {"frequency_cm-1": 122, "symmetry": "Eg", "relative_intensity": null, "raman_active": true, "kinetic_energy": "Nd 76%, Cu 15%"}, {"frequency_cm-1": 135, "symmetry": "Eg", "relative_intensity": null, "raman_active": true, "kinetic_energy": "Te 51%, Cu 26%, Nd 22%"}, {"frequency_cm-1": 139, "symmetry": "A1g", "relative_intensity": null, "raman_active": true, "kinetic_energy": "Te 94%"}, {"frequency_cm-1": 144, "symmetry": "A2u (∥ c)", "relative_intensity": 5, "raman_active": false, "kinetic_energy": "Cu 59%, Te 40%"}, {"frequency_cm-1": 180, "symmetry": "A1g", "relative_intensity": null, "raman_active": true, "kinetic_energy": "Nd 94%"}, {"frequency_cm-1": 333, "symmetry": "Eu (⊥ c)", "relative_intensity": 100, "raman_active": false, "kinetic_energy": "O 91%", "motion": "stretches Nd–O"}, {"frequency_cm-1": 340, "symmetry": "B1g", "relative_intensity": null, "raman_active": true, "kinetic_energy": "O 100%", "motion": "stretches Nd–O"}, {"frequency_cm-1": 431, "symmetry": "A2u (∥ c)", "relative_intensity": 66, "raman_active": false, "kinetic_energy": "O 92%", "motion": "stretches Nd–O"}, {"frequency_cm-1": 459, "symmetry": "Eg", "relative_intensity": null, "raman_active": true, "kinetic_energy": "O 100%", "motion": "stretches Nd–O"}]}, "ground_state": {"method": "r²SCAN", "program": "our DFT code", "energy_above_hull_meV_per_atom": 23, "magnetic_order_without_4f_moments": "none"}, "notes_on_the_results": {"notes": ["The Born charges, as means over directions and each element's atoms, are 4.69 for Nd, 0.83 for Cu, −3.38 for O and −2.15 for Te.", "The remaining notes are on the crystal's structure and ground state.", "The ground state's band edges weren't searched for again with spin–orbit coupling, so its gap with that may be too wide."]}, "run_times": {"this_property": ["Our DFT code, r²SCAN DFPT Γ-point phonons, permittivity and Born charges with their ground state (8 atoms, 100 k-points, 400-point k-mesh for the field's response in a reduced basis, 1,176-point k-mesh for the sum of the electric susceptibility): 3.3 min on 16 vCPUs (Intel Xeon)."]}}